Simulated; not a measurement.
{"formula": "NiPtBi", "space_group": "P-3m1", "property": "orbital make-up of the electronic states", "method": {"name": "r²SCAN+rVV10, with Löwdin's projections of the states", "program": "our DFT code", "known_error": "In our tests on 61 crystals, our DFT code and VASP agreed within 0.05 eV on a centre and 1 point on a share nine times in ten, but another choice of orbitals often changes a share by 10 to 60% of itself, and typically moves a centre by 0.1 eV, or by 0.3 for an early metal's d and 0.7 for a metal's p."}, "notes": ["Our DFT code projects the states on free atoms' orbitals, made orthogonal by Löwdin's method, and our own script averages over energy, so counts and shares are approximate.", "A shell's centre is the mean energy of the middle 80% of its filled states, over all its element's atoms, and its marks are the means around their 10% and 90% points. Its count includes its share of the bonds, so a formally empty shell has one too.", "Energies are from the Fermi level, and states are counted down to −12 eV, or −17 for Bi 6s and Bi 6p. A shell may have gaps between its marks, so its centre is a mean and needn't be a level. Weight in a distant band can pull a mark far out, and the centre too.", "Densities of states are of both spins, and are converged to about 5%, except beside narrow peaks and in dips. Those at the Fermi level are averaged over about 0.1 eV, so beside a steep edge they take in its tail.", "The rest of the states lies in shells that aren't named, such as most elements' outer s, or in no orbital, as between the atoms. Most metals' empty p shells aren't projected on, so their neighbours' counts and shares take in part of that weight.", "These states are calculated without spin–orbit coupling, which would split Bi 6p and Pt 5d."], "caution": "The crystal's structure or ground state is in some doubt; see the notes after the results.", "values": {"filled_shells": {"Ni 3d": {"electrons_per_atom": 8.8, "centre_eV": -1.64, "lower_mark_eV": -3.9, "upper_mark_eV": -0.4}, "Pt 5d": {"electrons_per_atom": 9.0, "centre_eV": -3.59, "lower_mark_eV": -5.4, "upper_mark_eV": -1.2}, "Bi 6s": {"electrons_per_atom": 1.9, "centre_eV": -10.95, "lower_mark_eV": -12.2, "upper_mark_eV": -5.1}, "Bi 6p": {"electrons_per_atom": 3.1, "centre_eV": -3.14, "lower_mark_eV": -5.9, "upper_mark_eV": -0.7}}, "states_at_the_fermi_level_per_eV_per_atom": 0.62, "mean_states_per_eV_per_atom_in_ranges_from_the_fermi_level": {"−1.5 to 0 eV": 1.45, "−0.3 to 0 eV": 1.06, "0 to 0.3 eV": 0.58, "0 to 1.5 eV": 0.51}, "shares_at_the_fermi_level_percent": {"Ni 3d": 53, "Bi 6p": 20, "Pt 5d": 16, "Bi 6s": 1, "the rest": 10}, "states_at_the_fermi_level_per_eV_per_atom_of_its_element": {"Ni 3d": 0.98, "Pt 5d": 0.29, "Bi 6s": 0.027, "Bi 6p": 0.37}}, "structure": {"cell": {"a": 4.04, "c": 8.304}, "sites": [["Ni", "2d", "1/3", "2/3", 0.0158], ["Pt", "2c", 0, 0, 0.1591], ["Bi", "2d", "1/3", "2/3", 0.6715]], "relaxed_in": "r²SCAN+rVV10", "starting_structure": "a calculated one from the Alexandria database"}, "ground_state": {"method": "r²SCAN+rVV10", "program": "our DFT code", "energy_above_hull_meV_per_atom": 109, "magnetic_order": "ferromagnetic", "kind_of_order_is_decided_in_this_method": false}, "notes_on_the_results": {"notes": ["Within 1.5 eV of the Fermi level the density of states, per eV and atom and averaged over about 0.1 eV, is highest (1.88) at −0.80 eV. It stays above half of that from −2.58 to −0.08 eV, which reaches beyond those 1.5 eV. Within 1.5 eV of the Fermi level it is lowest (0.31) at the upper end of that range.", "The remaining notes are on the crystal's structure and ground state.", "The magnetic order is undecided, since the lowest states are too close to rank with confidence. DFT often gives a metal weak moments that the real one lacks, so this one's may not be real."]}, "run_times": {"this_property": ["Our DFT code, r²SCAN+rVV10 single point with density of states (6 atoms, 500 k-points, 2,888-point k-mesh for the density of states, spin-polarised): 24 s on 16 vCPUs (AMD EPYC)."]}}